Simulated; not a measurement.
{"title": "H* + H* → H₂(g), at two bonded surface atoms (Al–H and As–H) on GaAs(110)", "sort": "recombinative desorption", "process": "epitaxy on GaAs from the vapour, or its doping, pretreatment or contamination", "equation": "H* + H* → H₂(g)", "surface": "GaAs(110): unreconstructed, and the face of cleavage rather than the usual one of growth. It is clean but for the reacting site. The site is two bonded surface atoms (Al and As), which each bear H. In the equation, * marks a group on the surface.", "series": [{"series": "recombinative desorption, as the site's atoms change (reaction: H* + H* → H₂(g); crystal: GaAs; face: (110); cover of the other sites: none; site: two bonded surface atoms)", "what_changes": "the site's atoms", "here": "at two bonded surface atoms (Al–H and As–H)"}, {"series": "recombinative desorption, as the reaction changes (crystal: GaAs; face: (110); cover of the other sites: none; site: two bonded surface atoms; site's atoms: Al and As)", "what_changes": "the reaction", "here": "H* + H* → H₂(g), at two bonded surface atoms (Al–H and As–H)"}], "method": {"slab": "The slab has 5 atomic layers, and was built at the bulk's r²SCAN+rVV10 lattice constants. Its lowest layer is held, as is the underside's ending of H. The top's reconstruction and cover were chosen, and weren't tested against others. For this record DFT relaxed all but the 24 held atoms of the slab's 74 (AlGa₂₉As₃₀H₁₄), in a periodic cell of 11.98 by 11.30 Å at 90° (1.35 nm²) that is 22.5 Å high.", "dft": "Plane-wave PAW DFT in our DFT code, with a cutoff of 510 eV (around which the plane waves fade out), a 2×2 mesh of k-points shifted from Γ by 0.5 and 0.5 of a step, Gaussian smearing of 0.02 eV and a dipole correction. Each gas is one molecule in a box, at the same cutoff. Structures were converged on r²SCAN+rVV10's own forces, to 0.03 eV/Å unless a doubt says otherwise, by our optimiser, in which a learned potential only chooses the next point. Each energy is then a single point with a search for lower electronic states, magnetic ones included. The values in HSE06-D3(BJ), rev-vdW-DF2, RPBE and ωB97M-V are such single points on r²SCAN+rVV10's structures, and not those methods' own minima or saddles. RPBE has no dispersion term, so can put a state that dispersion binds, as it does a large adsorbed molecule, far too high.", "search": "Paths were searched with the potential PET-MAD (PET-MAD-S 1.6, learned from r²SCAN without spin), with D3(BJ) added. From 1 choice of reacting atoms it relaxed 95 poses with the bonds half made, tried to climb from 1 of them to saddles, and drove the bonds from 10 other starts, and found 11 paths, repeats included. One of the lowest paths was then tried in DFT. Each saddle has a negative curvature in DFT, and was followed down on both sides. A lower path, or another reaction altogether, may exist.", "zero_point_terms": "They are harmonic, from the vibrations of 8 atoms at and around the reacting bonds, with all the others held. Each is for r²SCAN+rVV10's own states, and needn't suit a method whose value is between others.", "warnings": "The optimiser's points go through the program's interface for dynamics, which can warn of a trajectory's energy whenever the search jumps to an unrelated structure. A real change of electronic state at a given structure shows against its single point, and is then listed as a doubt."}, "known_errors": ["This sort of step missed our check against measurements. Against 6 measured barriers to the desorption of H₂ from Si, Ge and diamond, and of HCl and HBr from Ge, with zero-point terms added and the lowest of our mechanisms for each, r²SCAN+rVV10 was off by 0.33 eV on average (15% of their mean size), and too high in 4. On the same structures the error was 0.34 eV (15%) in HSE06-D3(BJ), 0.43 eV (19%) in rev-vdW-DF2, 0.49 eV (21%) in RPBE. Of 8 differences over 0.3 eV between those cases, r²SCAN+rVV10 had the right sign in 8, and was off by 0.63 eV (39%) on average. Most of the references rest on desorption peaks with an assumed prefactor, and are uncertain by about 15%. The largest misses, on diamond, are each for one mechanism. ", "In 94 random steps of this kind, a second search with two to four times the tries found a path more than 0.1 eV lower, or one with no barrier, in 6, where barriers averaged 1.0 eV. Six slower ones hadn't ended, and neither search can find a mechanism that wasn't among its routes.", "On our structures, mostly of non-metals, VASP's single points repeated 133 of r²SCAN+rVV10's barriers to 0.008 eV on average (1% of their mean size), and 159 reaction energies to 0.012 eV (1%). A finer k-mesh moved such values by under 0.01 eV on average (under 1%), and by 0.17 eV at most.", "Energies are electronic ones, extrapolated to no smearing, with no zero-point, thermal or entropy terms and no spin–orbit coupling. They hold for this slab and coverage, and the slab's size wasn't varied for this case."], "doubts": ["Some of these results are doubtful; see the notes after them."], "reacting_bonds": {"site_and_mechanism": "the two groups join and leave", "bonds_to_form": ["H73–H74"], "bonds_to_break": ["Al5–H73", "As2–H74"]}, "outcome": "One saddle was found on the path.", "values": [{"quantity": "barrier", "definition": "The energy of the saddle less that of the surface before the step. The path itself starts 0.57 eV above the latter, and no barrier between those two was calculated.", "eV": {"r²SCAN+rVV10": 1.23, "HSE06-D3(BJ)": 1.31, "rev-vdW-DF2": 1.15, "RPBE": 1.13, "ωB97M-V": 1.51}, "agreement": "The slab's 4 methods with dispersion span 0.36 eV, or 29% of r²SCAN+rVV10's value.", "zero_point_term_to_add_eV": {"r²SCAN+rVV10": -0.07}}, {"quantity": "reverse barrier", "definition": "The energy of the saddle less that of the path's end.", "eV": {"r²SCAN+rVV10": 1.04, "HSE06-D3(BJ)": 1.1, "rev-vdW-DF2": 1.04, "RPBE": 1.07, "ωB97M-V": 1.29}, "agreement": "The slab's 4 methods with dispersion span 0.25 eV, or 24% of r²SCAN+rVV10's value.", "zero_point_term_to_add_eV": {"r²SCAN+rVV10": -0.02}}, {"quantity": "reaction energy", "definition": "The energy of the products apart less that of the surface before the step. It's negative where the step releases energy. The surface after is the lowest of 2 relaxed forms.", "eV": {"r²SCAN+rVV10": 0.3, "HSE06-D3(BJ)": 0.35, "rev-vdW-DF2": 0.17, "RPBE": 0.0, "ωB97M-V": 0.36}, "agreement": "The slab's 4 methods with dispersion agree on the sign, and span 0.19 eV, or 63% of r²SCAN+rVV10's value.", "zero_point_term_to_add_eV": {"r²SCAN+rVV10": -0.11}}, {"quantity": "reaction energy before anything leaves", "definition": "The energy of the path's end less that of the surface before the step.", "eV": {"r²SCAN+rVV10": 0.19, "HSE06-D3(BJ)": 0.2, "rev-vdW-DF2": 0.11, "RPBE": 0.07, "ωB97M-V": 0.22}, "agreement": "The slab's 4 methods with dispersion agree on the sign, and span 0.11 eV, or 58% of r²SCAN+rVV10's value. RPBE, without dispersion, has the same sign as r²SCAN+rVV10.", "zero_point_term_to_add_eV": {"r²SCAN+rVV10": -0.05}}, {"quantity": "desorption energy of what leaves", "definition": "The energy of the products apart less that of the path's end. It includes the surface's relaxation afterwards, and no barrier to it was searched for.", "eV": {"r²SCAN+rVV10": 0.1, "HSE06-D3(BJ)": 0.15, "rev-vdW-DF2": 0.06, "RPBE": -0.07, "ωB97M-V": 0.15}, "agreement": "The slab's 4 methods with dispersion agree on the sign, and span 0.09 eV. RPBE, without dispersion, has the opposite sign to r²SCAN+rVV10.", "zero_point_term_to_add_eV": {"r²SCAN+rVV10": -0.06}}], "rate_constants": {"about": "log₁₀ of rates in s⁻¹ over one saddle at one site, by harmonic transition-state theory. Each takes its method's energies, and r²SCAN+rVV10's quantum vibrations of the atoms that the zero-point terms cover, with those under 50 cm⁻¹ raised to that. The spread is that of the methods with dispersion. It isn't the whole error, since tunnelling, other paths, anharmonic motion and the other atoms' entropy are left out. None is given where a barrier is too low for the theory, or from a molecule that the method binds by under 3kT. They haven't been checked against measurements, and aren't rates of growth or etching.", "tables": [{"of": "From the surface before the step over the saddle.", "rates": [{"celsius": 400, "log10_per_second": {"r²SCAN+rVV10": 4.3, "HSE06-D3(BJ)": 3.7, "rev-vdW-DF2": 4.9, "RPBE": 5.0, "ωB97M-V": 2.2}, "spread_in_decades": 2.7}, {"celsius": 550, "log10_per_second": {"r²SCAN+rVV10": 5.9, "HSE06-D3(BJ)": 5.4, "rev-vdW-DF2": 6.4, "RPBE": 6.5, "ωB97M-V": 4.2}, "spread_in_decades": 2.2}, {"celsius": 700, "log10_per_second": {"r²SCAN+rVV10": 7.0, "HSE06-D3(BJ)": 6.6, "rev-vdW-DF2": 7.4, "RPBE": 7.5, "ωB97M-V": 5.6}, "spread_in_decades": 1.8}]}]}, "states": {"about": "All of these are r²SCAN+rVV10's, unless a key names another method. An atom's number is its place in the cell, and a bonded neighbour is any atom within about 1.3 times the sum of the covalent radii, which at a saddle can be a mere contact. Energies count from the surface before the step, with any arriving gas far away. An imaginary wavenumber is from DFT's curvature along a direction that the optimiser's model gave, so its size is a lower limit. Stiff vibrations are the harmonic ones above 1300 cm⁻¹, of the atoms around the reacting bonds alone. A slab's gap and edges are those of the whole thin slab at its k-points, surface states and underside included, so they aren't the material's own. Those points omit Γ, so they can overstate even the slab's gap, and serve only to compare states. Where a molecule has no bound empty level, its LUMO is a state of its box. The dipole is the whole cell's, and is positive where its positive end is on top.", "in_order": [{"state": "the surface before the step", "is": "a minimum", "energy_eV": 0.0, "lengths_Å": {"H73–H74": 3.91, "Al5–H73": 1.59, "As2–H74": 1.51}, "stiff_vibrations_per_cm": [1900, 2193], "bonded_neighbours_Å": {"As2": "H74 1.51, Ga4 2.43, Ga14 2.47, Al5 2.54", "Al5": "H73 1.59, As3 2.46, As17 2.47, As2 2.54", "H73": "Al5 1.59", "H74": "As2 1.51"}, "bader_charges_e": {"As2": -0.53, "Al5": 2.14, "H73": -0.73, "H74": -0.21}, "gap_eV": {"r²SCAN+rVV10": 1.81, "HSE06-D3(BJ)": 2.2}, "band_edges_from_the_vacuum_eV": {"r²SCAN+rVV10": {"highest_filled": -5.5, "lowest_empty": -3.69}, "HSE06-D3(BJ)": {"highest_filled": -5.68, "lowest_empty": -3.48}}, "dipole_e_Å": -0.13}, {"state": "the path's start", "is": "a minimum", "energy_eV": 0.57, "lengths_Å": {"H73–H74": 2.89, "Al5–H73": 1.58, "As2–H74": 1.57}, "other_bonds_since_the_reactants": "Al5–H74 formed"}, {"state": "the saddle", "is": "a saddle", "energy_eV": 1.23, "lengths_Å": {"H73–H74": 1.24, "Al5–H73": 1.66, "As2–H74": 1.76}, "angles_deg": {"Al5–H73–H74": 73, "As2–H74–H73": 165}, "imaginary_wavenumber_per_cm": 911, "stiff_vibrations_per_cm": [1403, 1688], "bonded_neighbours_Å": {"As2": "H74 1.76, Ga4 2.43, Ga14 2.49, Al5 2.76", "Al5": "H73 1.66, H74 1.75, As3 2.41, As17 2.41, As2 2.76", "H73": "Al5 1.66", "H74": "Al5 1.75, As2 1.76"}, "bader_charges_e": {"As2": -0.62, "Al5": 2.08, "H73": -0.54, "H74": -0.14}, "gap_eV": {"r²SCAN+rVV10": 1.81, "HSE06-D3(BJ)": 2.2}, "dipole_e_Å": -0.13}, {"state": "the path's end", "is": "a minimum", "energy_eV": 0.19, "lengths_Å": {"H73–H74": 0.75, "Al5–H73": 2.46, "As2–H74": 3.3}, "stiff_vibrations_per_cm": [4243], "bonded_neighbours_Å": {"As2": "Ga4 2.41, Ga14 2.46, Al5 2.43", "Al5": "As17 2.42, As3 2.43, As2 2.43", "H73": "H74 0.75", "H74": "H73 0.75"}, "bader_charges_e": {"As2": -1.08, "Al5": 1.99, "H73": 0.01, "H74": -0.03}, "gap_eV": {"r²SCAN+rVV10": 1.77, "HSE06-D3(BJ)": 2.15}, "dipole_e_Å": -0.03}, {"state": "the surface after the step", "is": "a minimum", "bonded_neighbours_Å": {"As2": "Ga4 2.41, Ga14 2.47, Al5 2.42", "Al5": "As17 2.41, As2 2.42, As3 2.42"}, "bader_charges_e": {"As2": -1.08, "Al5": 1.95}, "gap_eV": {"r²SCAN+rVV10": 1.74, "HSE06-D3(BJ)": 2.12}, "band_edges_from_the_vacuum_eV": {"r²SCAN+rVV10": {"highest_filled": -5.48, "lowest_empty": -3.74}, "HSE06-D3(BJ)": {"highest_filled": -5.66, "lowest_empty": -3.54}}, "dipole_e_Å": -0.11}, {"state": "the leaving gas", "is": "a molecule of H₂", "lengths_Å": {"H73–H74": 0.74}, "stiff_vibrations_per_cm": [4428], "bonded_neighbours_Å": {"H73": "H74 0.74", "H74": "H73 0.74"}, "bader_charges_e": {"H73": 0.0, "H74": 0.0}, "homo_lumo_gap_eV": {"r²SCAN+rVV10": 10.91, "HSE06-D3(BJ)": 11.49}}]}, "structures": {"about": "Positions in Å of the reacting groups and the atoms that hold them, with the vacuum along +z. The slab is periodic in its plane, so two bonded atoms may be printed a cell apart. The minima and saddles are r²SCAN+rVV10's.", "the path's start": "As2 3.97 1.27 15.34; As3 7.98 1.13 15.51; Ga4 1.85 2.36 14.81; Al5 6.26 2.85 15.34; Ga14 3.97 -0.10 13.27; As17 6.04 4.16 13.26; H73 5.90 3.70 16.62; H74 4.58 2.38 14.42", "the saddle": "As2 3.90 1.09 15.53; As3 8.00 1.09 15.51; Ga4 1.92 2.31 14.84; Al5 6.17 2.59 15.05; Ga14 4.03 -0.01 13.30; As17 5.98 4.15 13.22; H73 5.59 3.39 16.39; H74 4.73 2.55 16.06", "the path's end": "As2 3.99 1.15 15.49; As3 7.99 1.15 15.49; Ga4 2.00 2.34 14.83; Al5 5.99 2.37 14.88; Ga14 4.00 -0.05 13.34; As17 5.99 4.17 13.25; H73 6.28 4.03 16.68; H74 5.66 3.65 16.88"}, "notes_on_the_results": {"doubts": ["The path's start lies 0.57 eV above the surface before the step. No path up to it was converged, so a higher saddle may lie there."]}, "run_times": ["relaxations with the learned potential PET-MAD and D3(BJ) (74 atoms): 18 s on 8 vCPUs (AMD EPYC).", "search for the step's paths with the learned potential PET-MAD and D3(BJ) (74 atoms): 418 s on 16 vCPUs (Intel Xeon).", "r²SCAN+rVV10 relaxation in our DFT code, with the learned potential PET-MAD choosing the steps, 3 runs (72 to 74 atoms): 56 to 146 s each on 16 vCPUs (AMD EPYC, Intel Xeon).", "r²SCAN+rVV10 single point in our DFT code, with a search for lower electronic states, 7 runs (72 to 74 atoms): 111 to 559 s each on 16 vCPUs (AMD EPYC, AMD EPYC 9755, Intel Xeon).", "r²SCAN+rVV10 search for saddles and their ends in our DFT code, with the learned potential PET-MAD choosing the steps (74 atoms): 931 s on 16 vCPUs (Intel Xeon).", "r²SCAN+rVV10 relaxation of a molecule in our DFT code, with the learned potential PET-MAD choosing the steps (2 atoms): 18 s on 8 vCPUs (AMD EPYC).", "r²SCAN+rVV10 single point of a molecule in our DFT code, with a search for lower electronic states (2 atoms): 29 s on 8 vCPUs (AMD EPYC).", "rev-vdW-DF2 single point of a molecule in our DFT code, with a search for lower electronic states (2 atoms): 19 s on 8 vCPUs (AMD EPYC).", "RPBE single point of a molecule in our DFT code, with a search for lower electronic states (2 atoms): 12 s on 8 vCPUs (AMD EPYC).", "HSE06-D3(BJ) single point of a molecule in our DFT code, with a search for lower electronic states (2 atoms): 11 s on 8 vCPUs (AMD EPYC 9755).", "ωB97M-V single point of a molecule in our DFT code, with a search for lower electronic states (2 atoms): 37 s on 8 vCPUs (AMD EPYC 9755).", "rev-vdW-DF2 single point in our DFT code, with a search for lower electronic states (74 atoms): 199 s on 16 vCPUs (Intel Xeon).", "RPBE single point in our DFT code, with a search for lower electronic states (74 atoms): 76 s on 16 vCPUs (AMD EPYC).", "HSE06-D3(BJ) single point in our DFT code, with a search for lower electronic states (74 atoms): 21 s on one H100.", "ωB97M-V single point in our DFT code, with a search for lower electronic states (74 atoms): 49 s on one H100.", "rev-vdW-DF2 single points on 3 structures in our DFT code, with a search for lower electronic states (74 atoms): 695 s on 16 vCPUs (Intel Xeon).", "RPBE single points on 3 structures in our DFT code, with a search for lower electronic states (74 atoms): 324 s on 16 vCPUs (AMD EPYC 9755).", "HSE06-D3(BJ) single points on 3 structures in our DFT code, with a search for lower electronic states (74 atoms): 64 s on one H100.", "ωB97M-V single points on 3 structures in our DFT code, with a search for lower electronic states (74 atoms): 144 s on one H100.", "r²SCAN+rVV10 force constants by finite differences in our DFT code, 4 runs (72 to 74 atoms): 508 to 936 s each on 16 vCPUs (AMD EPYC).", "r²SCAN+rVV10 force constants by finite differences in our DFT code (2 atoms): 38 s on 8 vCPUs (AMD EPYC)."]}